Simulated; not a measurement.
{"formula": "MnSe2O5", "space_group": "Pbcn", "property": "lattice thermal conductivity", "of": {"temperature_K": 300}, "method": {"name": "the phonons' Boltzmann equation with three-phonon, four-phonon and isotope scattering but none by spins, and wave-like tunnelling between branches, on forces from r²SCAN+U", "program": "The DFT code, phono3py 4.13 and FourPhonon 1.3, with our own scripts for the force constants", "known_error": "In our test of r²SCAN near 300 K on 44 crystals that are bonded in three dimensions, it lay typically 13% above single crystals' measured values and 50% above polycrystals', and one in ten was off by a factor of 2. None of those was a metal or a magnet, or held hydrogen."}, "notes": ["The conductivity is a mean over directions, for the perfect lattice as it is at 0 K, whether or not that survives to this temperature.", "The force constants were fitted to the forces in 46 randomly displaced supercells, with Born charges found by perturbation theory with PBEsol+U, on the crystal as relaxed in that, with a U of 3.9 eV on Mn.", "The forces are those of the antiferromagnetic state that was calculated, at 0 K. Heat that the spins carry is left out, and so is their scattering of phonons. That scattering would lower the lattice's part, above all where the spins are disordered. In our test at 300 K, MnF₂, MnO and MnTe, and NiO and Fe₂O₃ with a U, came out at 0.7 to 1.4 times their measured conductivities, but Cr₂O₃ at 3.4 times.", "The strongest bonds set the cubic forces' share, which says little of a loosely held atom.", "The carriers' medians are weighted by the heat that each mode carries, and that of the free path needn't be the product of the other two. These medians follow whichever modes still carry the heat, so more scattering can raise them.", "Branches are counted from the lowest at each wavevector.", "The phonons' mesh has 147 wavevectors, and a listed mode's share of the heat is that of all its equivalent wavevectors together. The modes nearest Γ also stand for the longer waves that the mesh misses, so their shares, and those of the lowest frequencies, depend on the mesh. The four-phonon rates are sampled at random, so the lifetime and share of a mode that is scattered mostly that way can be far off.", "Tunnelling between branches is in the conductivity, and is left out of the shares of the heat and of the medians.", "An element's sites are numbered in the order in which the structure lists them.", "The heat capacity and the diffusivity too are the vibrations' alone.", "Wavevectors q are in the reciprocal axes of the conventional cell.", "The remaining notes are on the crystal's structure and ground state.", "In our tests on oxides of divalent Mn or Ni, the gap in r²SCAN with a U was mostly too narrow, by up to 1.8 eV.", "r²SCAN+U can choose the wrong magnetic order, or give one to a crystal that really has none."], "values": {"conductivity_W_per_m_K": 1.7, "conductivity_by_axis_W_per_m_K": {"a": 2.0, "b": 1.4, "c": 1.9}, "isotopically_pure_conductivity_W_per_m_K": 1.7, "conductivity_in_100_nm_grains_W_per_m_K": 1.4, "conductivity_by_axis_within_one_100_nm_grain_W_per_m_K": {"a": 1.6, "b": 1.2, "c": 1.5}, "frequency_below_which_heat_is_carried_in_100_nm_grains_cm-1": {"50%": 51, "90%": 183}, "percent_of_heat_by_the_lowest_three_branches_in_100_nm_grains": 55, "lattice_thermal_diffusivity_mm2_per_s": 0.77, "isochoric_heat_capacity_MJ_per_m3_K": 2.24, "heat_carriers": {"median_free_path_nm": 14, "median_speed_km_per_s": 2.0, "median_lifetime_ps": 7.1, "percent_of_heat_capacity_that_carries_half_the_heat": 0.78}, "frequency_below_which_heat_is_carried_cm-1": {"50%": 42, "90%": 159}, "percent_of_heat_by_frequency_cm-1": {"0 to 25": 14, "25 to 50": 42, "50 to 75": 19, "75 to 100": 8, "100 to 125": 4, "125 to 150": 2, "150 to 175": 2, "175 to 200": 2, "200 to 225": 1, "225 to 250": 1, "over 250": 5}, "percent_of_heat_by_branch": {"1": 27, "2": 21, "3": 15, "4": 3, "5": 6, "6": 3, "7 to 96": 26}, "modes_that_carry_the_most_heat": [{"branch": 3, "at": "q = (1/7, 0, 0)", "equivalent_wavevectors": 2, "frequency_cm-1": 32, "speed_km_per_s": 4.3, "lifetime_ps": 22, "percent_of_heat": 5.1}, {"branch": 3, "at": "q = (0, 0, 1/7)", "equivalent_wavevectors": 2, "frequency_cm-1": 30, "speed_km_per_s": 3.5, "lifetime_ps": 28, "percent_of_heat": 5.0}, {"branch": 1, "at": "q = (1/7, 0, 1/7)", "equivalent_wavevectors": 4, "frequency_cm-1": 18, "speed_km_per_s": 1.8, "lifetime_ps": 42, "percent_of_heat": 3.6}, {"branch": 2, "at": "q = (1/7, 0, 1/7)", "equivalent_wavevectors": 4, "frequency_cm-1": 26, "speed_km_per_s": 2.5, "lifetime_ps": 16, "percent_of_heat": 2.6}, {"branch": 1, "at": "q = (0, 0, 1/7)", "equivalent_wavevectors": 2, "frequency_cm-1": 19, "speed_km_per_s": 2.5, "lifetime_ps": 28, "percent_of_heat": 2.5}, {"branch": 1, "at": "q = (0, 1/3, 1/7)", "equivalent_wavevectors": 4, "frequency_cm-1": 30, "speed_km_per_s": 2.1, "lifetime_ps": 18, "percent_of_heat": 2.5}, {"branch": 1, "at": "q = (1/7, 0, 0)", "equivalent_wavevectors": 2, "frequency_cm-1": 17, "speed_km_per_s": 2.5, "lifetime_ps": 32, "percent_of_heat": 2.5}, {"branch": 1, "at": "q = (1/7, 1/3, 1/7)", "equivalent_wavevectors": 8, "frequency_cm-1": 31, "speed_km_per_s": 1.9, "lifetime_ps": 12, "percent_of_heat": 2.3}], "heat_capacity_weighted_anharmonic_linewidth_percent_of_frequency": 3.5, "cubic_forces_at_classical_thermal_displacements_percent_of_harmonic": 16, "four_phonon_percent_of_heat_carrying_phonons_scattering": 21, "tunnelling_percent_of_conductivity": 22}, "structure": {"cell": {"a": 6.855, "b": 10.656, "c": 6.306}, "sites": [["Mn", "4c", 0, 0.0584, 0.25], ["Se", "8d", 0.1295, 0.3445, 0.0375], ["O", "4c", 0, 0.4288, 0.25], ["O", "8d", 0.1641, 0.0681, 0.546], ["O", "8d", 0.1952, 0.2128, 0.1604]], "relaxed_in": "r²SCAN+U (U = 1.7 eV on Mn)", "starting_structure": "a measured one from the Crystallography Open Database"}, "ground_state": {"method": "r²SCAN+U", "program": "dft", "energy_above_hull_meV_per_atom": 0, "magnetic_order": "antiferromagnetic"}, "notes_on_the_results": {"notes": ["The conductivity would be 24% higher without four-phonon scattering, and unchanged in the relaxation-time approximation.", "Our own correction for the longest sound waves, which phono3py's mesh samples poorly, gives 12% of the conductivity.", "The grains' walls are taken to scatter every phonon. The conductivity in grains includes 0.38 W/(m K) of tunnelling, which was calculated again with the walls' scattering added to the modes' widths. The values by axis within one grain include tunnelling.", "Tunnelling isn't calculated again for the mean values without four-phonon scattering and with one isotope of each element, but is held at 0.38 W/(m K).", "By the fitted force constants, the lowest optical mode at Γ is 41 cm⁻¹, with 61% of its kinetic energy on Se and 30% on O (15% on O1); and the lowest mode of the waves that double the cell, at q = (0, 1/2, 0), is 34 cm⁻¹, moving the atoms mostly along c, with 60% of its kinetic energy on Se, 26% on O and 14% on Mn. Under 40 cm⁻¹ the fit can be off by tens of cm⁻¹, and can hide a weak instability. A mode can be low because its atoms are heavy, so these shares needn't show which atom is held most loosely.", "A separate calculation of its harmonic spectrum, by frozen waves, found no imaginary mode at its own wavevectors."]}, "run_times": {"this_property": ["Drawing of randomly displaced supercells: 2 s on 4 vCPUs (AMD EPYC).", "r²SCAN+U single point, 50 runs (spin-polarised): from 11 s (96 atoms, 2 k-points) to 2.2 min (160 atoms, 6 k-points) on 16 vCPUs, summing to 33 min.", "PBEsol+U single point (32 atoms, 24 k-points, spin-polarised): 30 s on 4 vCPUs (AMD EPYC).", "PBEsol+U single point (32 atoms, 90 k-points, spin-polarised): 26 s on 16 vCPUs (AMD EPYC).", "PBEsol+U relaxation (32 atoms, 24 k-points, spin-polarised, 7 steps): 22 s on 16 vCPUs (AMD EPYC).", "PBEsol+U single point with band energies, 3 runs (32 atoms, 90 k-points, spin-polarised): from 45 s (bands at 50 k-points) to 61 s (bands at 61 k-points) on 16 vCPUs (AMD EPYC), summing to 2.6 min.", "PBEsol+U DFPT permittivity and Born charges with their ground state (32 atoms, 36 k-points, further k-points of its own for the field's response, spin-polarised): 2.1 min on 16 vCPUs (AMD EPYC).", "phono3py and FourPhonon, phonon Boltzmann transport with three-phonon scattering and randomly sampled four-phonon processes, after a fit of force constants to given forces (32 atoms, 147 three-phonon q-points): 5.4 min on 16 vCPUs (AMD EPYC).", "Together these used 12 vCPU-hours."]}}